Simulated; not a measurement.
{"step": "Ti(NH3)* → Ti* + NH3*", "face": "TiN(100)", "about": "Part of a network of reactions for the thermal atomic layer deposition of TiN on itself. The slab was cut from the crystal at rev-vdW-DF2's lattice (a = 4.230 Å), and is 6.4 Å thick, with its lowest 50% of atoms held and N and Ti outermost. In rev-vdW-DF2 it had the lowest surface energy of 6 endings with the film's own formula, of 6 low-index faces that aren't polar, each in its smallest cell. In rev-vdW-DF2's tests of this slab with Cl, CO and an adatom, a finer k-mesh than the energies' moved an energy of adsorption by up to 0.03 eV (1.4%), a wider cell (where the site was the same) by 0.010 eV (0.5%), and more held layers by 0.12 eV (6.2%), where the percentages are of those energies' mean size. Its low work function can bring the program's warning of density in the vacuum, but 7.5 Å more vacuum moved the energies of NH₃, NH₂ and Br by under 0.001 eV (0.1% of their binding). Vibrations are taken on a rigid slab, so by the reduced mass the stretch of a bond to one of its N, other than H's, can be a quarter or more too low.", "method": "Plane-wave PAW DFT in our DFT code. rev-vdW-DF2 made the structures and vibrations, from starts that learned potentials proposed, and r²SCAN+rVV10, optB88-vdW and RPBE are single points on those structures. optB88-vdW is close kin to rev-vdW-DF2, so their agreement shows little, and RPBE has no dispersion, so it binds large fragments too weakly. A star marks what is adsorbed. Each fragment is alone in its cell on a clean face, where a film that grows is crowded and rough. Energies are electronic, with no zero-point energy unless they say so. The slab is Ti48N48, with its lowest 48 atoms held, in a cell of 1.07 nm² by 25 Å, with a dipole correction. Its k-mesh is 2×2 shifted for structures and 3×3 for energies, which are extrapolated from a Gaussian smearing of 0.2 eV. Each energy had a search for lower electronic states. rev-vdW-DF2's also tested for a magnet, and the other methods have spin only where it found one. Wavenumbers are with the slab held still, so by the reduced mass the stretch of a bond to one of its atoms is too low, by up to about half where that atom is much the lighter. Reactants and products are each at their lowest found, and apart, from runs that aren't among those timed here. Atoms count as bonded within 1.22 times the sum of their covalent radii plus 0.1 Å, and hollows of different stacking aren't told apart.", "search": "The learned potential PET-MAD began 18 scans and 40 guesses with the bonds half made, and refined the lowest, which it also tried at 24 other places. Another learned potential climbed from 32 copies of the lowest tops. DFT tried 4 of the lowest paths, and a lower one may exist. Moves between sites and conformers are taken to be faster than the step. One calculator jumped between all these structures, which is the likely cause of any warning on its trajectory's energy.", "known_errors": ["Against 15 barriers of small molecules on Ru, Rh, Ir and NiAl, derived from measurements (three are those of functionals that match molecular beams, one of them RPBE), the mean absolute error was 0.41 eV (46% of the mean size) in rev-vdW-DF2, 0.50 (55%) in r²SCAN+rVV10, 0.35 (39%) in optB88-vdW and 0.16 (18%) in RPBE. On average rev-vdW-DF2 put the 7 from the gas 0.56 eV (77%) too low, the 5 splittings on the surface 0.29 eV (31%) too low and the 3 recombinations 0.28 eV (22%) too high. In rev-vdW-DF2, 29 differences between them of over 0.2 eV (0.87 on average) were 58% off, and 86% had the right sign. So rev-vdW-DF2 missed our pass mark (0.2 eV and 25%, with differences under 50% off and 85% right in sign). RPBE met it. Trends between faces are barely tested. No measured case had a halogen, a precursor or a large ligand, or was on Mo or a silicide.", "In all 26 whole reactions that were checked against tabulated enthalpies (of metal halides, carbonyls and RuO₄), all four methods put the way from the gaseous precursor to the film too far uphill, by a mean 1.6 to 1.9 eV a molecule (47% to 57% of the mean size). Their spread doesn't show this error, and how it's shared among the steps is unknown.", "A random 162 steps were searched again on PET-MAD alone, about three times as hard and from another seed. In rev-vdW-DF2 its top was over 0.1 eV lower (about 14% of a typical barrier) in 24, and that much higher in 11. Only 10 of the lower ones were converged saddles that lead to the products, and those were at most 0.5 eV lower.", "As a test of the program alone, VASP made r²SCAN+rVV10 single points on the same structures for 1099 steps of smaller fragments without spin. Its barriers differed from our DFT code's by a mean 0.004 eV (0.6% of their mean size), and by at most 0.03."], "outcome": "The top is a saddle that was converged on DFT's forces, with a negative curvature along its mode. DFT relaxations from its two sides gave the structures before and after it. Those could stop at 0.05 eV/Å, so either may be a shelf and no true minimum.", "top_above_the_reactants_eV": {"rev-vdW-DF2": 0.59, "r²SCAN+rVV10": 0.39, "optB88-vdW": 0.55, "RPBE": 0.68, "range": "0.29 eV, 52% of their mean size (0.20 eV without RPBE)"}, "reaction_energy_eV": {"rev-vdW-DF2": 0.24, "r²SCAN+rVV10": 0.25, "optB88-vdW": 0.21, "RPBE": 0.42, "range": "0.21 eV, 75% of their mean size (0.04 eV without RPBE)", "signs": "agree"}, "rates": {"about": "By transition-state theory, at kT/h over the highest in free energy of the top and the two sides, with no tunnelling, diffusion or count of equivalent paths. Where two fragments meet, a constant is per site, and is to be multiplied by both coverages. The adsorbate's atoms vibrate harmonically on a rigid slab, with imaginary modes and those under 50 cm⁻¹ raised to that, which understates the entropy of what is loosely bound.", "°C": [200, 300, 400], "forward": {"rev-vdW-DF2_zero_point_change_to_the_top_eV": -0.02, "rev-vdW-DF2_prefactor_over_the_top_at_300_°C_per_s": "1.8e+12", "log10_rate_constant_per_s": {"rev-vdW-DF2": [6.1, 7.2, 8.0], "r²SCAN+rVV10": [8.3, 9.0, 9.5], "optB88-vdW": [6.6, 7.6, 8.3], "RPBE": [5.2, 6.5, 7.4], "range": [3.1, 2.5, 2.1], "range_without_RPBE": [2.2, 1.8, 1.5]}}, "backward": {"rev-vdW-DF2_zero_point_change_to_the_top_eV": -0.04, "rev-vdW-DF2_prefactor_over_the_top_at_300_°C_per_s": "5.6e+12", "log10_rate_constant_per_s": {"rev-vdW-DF2": [9.4, 10.0, 10.4], "r²SCAN+rVV10": [11.7, 11.9, 12.0], "optB88-vdW": [9.6, 10.2, 10.6], "RPBE": [10.5, 10.9, 11.2], "range": [2.3, 1.9, 1.6], "range_without_RPBE": [2.3, 1.9, 1.6]}}}, "in_rev-vdW-DF2": {"apart": {"Ti(NH3)*": "Ti to 2 N and 2 Ti", "Ti*": "Ti to 2 N and 2 Ti", "NH3*": "N to 1 Ti"}, "along_the_path": {"before": {"eV_against_the_top_on_the_structures_mesh": -0.56, "parting_Ti1–N2_Å": 2.25, "bonded": "Ti to 1 N and 4 Ti"}, "top": {"eV_against_the_top_on_the_structures_mesh": 0.0, "parting_Ti1–N2_Å": 2.8, "bonded": "Ti to 1 N and 4 Ti; N to 1 Ti"}, "after": {"eV_against_the_top_on_the_structures_mesh": -0.01, "parting_Ti1–N2_Å": 2.98, "bonded": "Ti to 1 N and 4 Ti; N to 1 Ti"}}, "at_the_top": {"bonds_to_the_slab_Å": {"Ti1–N(s)": [1.87], "Ti1–Ti(s)": [2.78, 2.94, 2.94, 3.06], "N2–Ti(s)": [2.4]}, "own_bonds_Å": {"N2–H3": 1.03, "N2–H4": 1.03, "N2–H5": 1.03}, "bader_charge_e": 0.39, "bader_charges_e": {"Ti1": 0.46, "N2": -1.14, "H3": 0.38, "H4": 0.34, "H5": 0.34}, "work_function_eV": {"clean": 3.17, "with_it": 2.8}, "d_band_centre_of_the_bonded_atoms_when_clean_eV": 0.79, "moment_of_the_cell_μB": 1.61, "largest_move_of_a_slab_atom_Å": 0.12, "wavenumbers_cm-1": "79i 76 88 137 217 219 303 366 486 1097 1558 1580 3207 3335 3396", "structure_Å": "Ti1 0.00 0.00 1.85; N2 2.70 0.55 2.32; H3 3.70 0.75 2.11; H4 2.68 -0.31 2.89; H5 2.35 1.33 2.89; Ti(s) -0.22 2.20 -0.09; Ti(s) 2.35 0.47 -0.05; Ti(s) -1.95 -0.39 -0.10; Ti(s) 0.64 -2.11 -0.09; N(s) 0.21 0.04 -0.01"}}, "run_times": ["a search for a fragment's poses with the learned potential PET-MAD (101 atoms): 209 s on 16 vCPUs (AMD EPYC).", "a search for a step's saddles with the learned potential PET-MAD (101 atoms): 996 s on 16 vCPUs (AMD EPYC).", "rev-vdW-DF2 search for a saddle and its ends in our DFT code, with the learned potential PET-MAD choosing the steps, 2 runs (101 atoms): 1,064 to 1,377 s each on 16 vCPUs (AMD EPYC, Intel Xeon).", "rev-vdW-DF2 relaxation of a slab in our DFT code (96 atoms): 72 s on 16 vCPUs (Intel Xeon).", "rev-vdW-DF2 single point on a slab in our DFT code, with a search for lower electronic states, 2 runs (96 atoms): 53 to 339 s each on 16 vCPUs (AMD EPYC, Intel Xeon).", "r²SCAN+rVV10 single point on a slab in our DFT code, with a search for lower electronic states (96 atoms): 141 s on 16 vCPUs (AMD EPYC).", "optB88-vdW single point on a slab in our DFT code, with a search for lower electronic states (96 atoms): 53 s on 16 vCPUs (AMD EPYC).", "RPBE single point on a slab in our DFT code, with a search for lower electronic states (96 atoms): 125 s on 16 vCPUs (Intel Xeon).", "searches for saddles and their ends with a learned potential, and not DFT (101 atoms): 43 s on one shared H100.", "rev-vdW-DF2 single point on a slab in our DFT code, with a search for lower electronic states (101 atoms): 604 s on 32 vCPUs (Intel Xeon).", "r²SCAN+rVV10 single point on a slab in our DFT code, with a search for lower electronic states (101 atoms): 702 s on 32 vCPUs (Intel Xeon).", "optB88-vdW single point on a slab in our DFT code, with a search for lower electronic states (101 atoms): 588 s on 32 vCPUs (AMD EPYC).", "RPBE single point on a slab in our DFT code, with a search for lower electronic states (101 atoms): 302 s on 32 vCPUs (Intel Xeon).", "rev-vdW-DF2 force constants of an adsorbate by finite differences in our DFT code (101 atoms): 2,886 s on 16 vCPUs (Intel Xeon)."]}